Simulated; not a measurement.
{"formula": "Tl2YBiSe4", "space_group": "P2/m", "property": "effective masses", "method": {"name": "r²SCAN+rVV10 without spin–orbit coupling or phonons, as the bare bands' conductivity masses, averaged over each edge's carriers at 300 K", "program": "The DFT code and BoltzTraP2 26.3.1", "known_error": "In our tests on two lead chalcogenides, of whose gaps spin–orbit coupling takes much, masses without it were about four times the measured ones or more."}, "notes": ["A carrier's mass is the harmonic mean over directions.", "The distance to the next band is the least at one k-point, among the states within 0.1 eV of the edge.", "Coordinates of k are in the reciprocal axes of the conventional cell.", "The remaining notes are on the crystal's structure and ground state.", "The ground state's two gaps alone don't show whether spin–orbit coupling has inverted the bands.", "Without spin–orbit coupling, the gap in r²SCAN+rVV10 of a compound of Pb, Bi or Po can be far wider than the real one, as it is in PbTe and Bi₂Te₃.", "With spin–orbit coupling a gap in r²SCAN+rVV10 is usually too narrow, unless the bands are inverted, so it needn't be nearer the real one than the gap without."], "caution": "Some of these results are doubtful; see the notes after them.", "structure": {"cell": {"a": 7.294, "b": 4.188, "c": 7.992, "beta": 107.56}, "sites": [["Tl", "1a", 0, 0, 0], ["Tl", "1e", 0.5, 0.5, 0], ["Y", "1f", 0, 0.5, 0.5], ["Bi", "1g", 0.5, 0, 0.5], ["Se", "2m", 0.23, 0, 0.7089], ["Se", "2n", 0.2551, 0.5, 0.2863]], "relaxed_in": "r²SCAN+rVV10", "starting_structure": "a calculated one from the Alexandria database"}, "values": {"electron_mass_mₑ": 0.23, "electron_masses_by_direction_mₑ": {"at 3° from [101]": 0.15, "along b": 0.2, "at 9° from [10−1]": 0.8}, "electron_density_of_states_mass_mₑ": 0.28, "effective_density_of_conduction_states_at_300_K_per_cm3": 3.8e+18, "conduction_bottom_at": "zone-boundary point k = (0.5, 0.5, −0.5)", "distance_to_the_next_conduction_band_eV": 0.42, "hole_mass_mₑ": 0.38, "hole_masses_by_direction_mₑ": {"at 6° from the normal to the ab plane": 0.25, "across that direction": 0.52}, "hole_density_of_states_mass_mₑ": 0.39, "effective_density_of_valence_states_at_300_K_per_cm3": 6e+18, "valence_top_at": "zone-boundary point k = (0, 0, 0.5)", "distance_to_the_next_valence_band_eV": 1.06}, "ground_state": {"method": "r²SCAN+rVV10", "program": "dft", "energy_above_hull_meV_per_atom": 3, "magnetic_order": "none"}, "notes_on_the_results": {"notes": ["Spin–orbit coupling, which is left out, takes much of HSE06's least direct gap, so the real masses may be far from these, and even several times lighter.", "Spin–orbit coupling may invert these bands, which would make these masses false."]}, "run_times": {"this_property": ["r²SCAN+rVV10 single point with band energies (8 atoms, 36 k-points, bands at 72 k-points): 15 s on 4 vCPUs (AMD EPYC).", "r²SCAN+rVV10 single point with band energies, 4 runs (8 atoms, 36 k-points): from 7 s (bands at 280 k-points) to 13 s (bands at 320 k-points) on 16 vCPUs (AMD EPYC), summing to 39 s.", "BoltzTraP2, band interpolation and Boltzmann transport (8 atoms, 3 bands, 572 irreducible k-points): 5 s on 4 vCPUs (Intel Xeon).", "Together these used 12 vCPU-minutes."]}}